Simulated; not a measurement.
{"formula": "AlPO4", "space_group": "P2_1", "property": "Bader charges", "method": {"name": "r²SCAN, with Bader's analysis of the density", "program": "our DFT code", "known_error": "In our tests on over 100 crystals, our DFT code's and VASP's mean charges of an element differed by 0.01 e in the median, and by about 0.3 e at most, in perchlorates, where our DFT code's match a calculation with all the electrons."}, "notes": ["A Bader charge is not an oxidation state: in a salt it's usually smaller, and in an alloy it also counts how the atoms share the space.", "Our own script averages the atoms' charges, and gives any maximum of the density on a bond between two like atoms of a non-metal or metalloid to those atoms.", "The remaining notes are on the crystal's structure and ground state.", "A real form can lie above another if it is made at high pressure or temperature. DFT can also misrank two forms, as r²SCAN puts rutile above anatase, and hcp Co above bcc.", "The gap in r²SCAN is typically 20 to 30% too narrow, by our tests."], "caution": "The crystal's structure or ground state is in some doubt; see the notes after the results.", "values": {"mean_charges_e": {"Al": 2.61, "P": 3.95, "O": -1.64}, "mean_basin_volumes_Å3": {"Al": 3.5, "P": 2.6, "O": 19.2}}, "structure": {"cell": {"a": 4.982, "b": 8.299, "c": 5.09, "beta": 119.03}, "sites": [["Al", "2a", 0.0743, 0, 0.3319], ["P", "2a", 0.2536, 0.6258, 0.3234], ["O", "2a", 0.0687, 0.5162, 0.418], ["O", "2a", 0.1501, 0.7994, 0.308], ["O", "2a", 0.203, 0.5718, 1.0158], ["O", "2a", 0.4049, 0.1149, 0.4502]], "relaxed_in": "r²SCAN", "starting_structure": "a calculated one from the Materials Project"}, "ground_state": {"method": "r²SCAN", "program": "our DFT code", "energy_above_hull_meV_per_atom": 10, "magnetic_order": "none"}, "notes_on_the_results": {"notes": ["The basins leave out 10% of the cell, where the density is under 0.001 electrons per bohr³.", "The remaining notes are on the crystal's structure and ground state.", "The crystal lies 10 meV per atom above another structure of this formula, a measured one (COD 9010367) in space group P3_121."]}, "run_times": {"this_property": ["Our DFT code, r²SCAN single point with Bader charges (12 atoms, 216 k-points): 30 s on 4 vCPUs (AMD EPYC)."]}}